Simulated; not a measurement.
{"formula": "Th(HPO3)2", "space_group": "P-3m1", "property": "electric field gradients and quadrupole couplings", "method": {"name": "r²SCAN+rVV10", "program": "dft", "known_error": "In our tests on 74 crystals, 83 quadrupole couplings of various elements lay typically 10% from the measured ones, and within 25% four times in five, though small ones can be far off."}, "notes": ["The gradients are for atoms at rest. Vzz is the tensor's principal value of largest size. A coupling is the size of eQVzz/h, for the isotope's tabulated quadrupole moment Q (Stone, IAEA, INDC(NDS)-0833, 2021).", "Spin–orbit coupling is left out, which can move the gradients at and beside Th. In our tests it moved some heavy elements' by next to nothing, and Bi's in Bi₂Se₃ by over half.", "We haven't compared a gradient at Th with measurement, so the known error doesn't cover it.", "Our tests had no ²H. Where water or a CH₃, NH₃ or NH₄ group turns, a measured coupling is an average, and can be far smaller.", "The remaining notes are on the crystal's structure and ground state.", "The gap in r²SCAN+rVV10 is typically 20 to 30% too narrow, by our tests."], "structure": {"cell": {"a": 5.841, "c": 5.215}, "sites": [["Th", "1a", 0, 0, 0], ["H", "2d", "1/3", "2/3", 0.4023], ["P", "2d", "1/3", "2/3", 0.6706], ["O", "6i", 0.1893, 0.8107, 0.7572]], "relaxed_in": "r²SCAN+rVV10", "starting_structure": "a calculated one, made by putting other elements into a structure from the Materials Project or the Crystallography Open Database and relaxing it with the learned potential PET-OMat"}, "values": {"sites": {"Th": {"Vzz_1e21_V_per_m2": 23.6, "asymmetry": 0.0, "isotope": "229Th", "quadrupole_coupling_size_MHz": 1772, "highest_NQR_line_MHz": 532}, "H": {"Vzz_1e21_V_per_m2": 1.73, "asymmetry": 0.0, "isotope": "2H", "quadrupole_coupling_size_MHz": 0.119, "highest_NQR_line_MHz": 0.089}, "P": {"Vzz_1e21_V_per_m2": -2.41, "asymmetry": 0.0}, "O": {"Vzz_1e21_V_per_m2": 8.22, "asymmetry": 0.09, "Vzz_axis": "towards a neighbouring P", "isotope": "17O", "quadrupole_coupling_size_MHz": 5.09, "highest_NQR_line_MHz": 1.52}}}, "ground_state": {"method": "r²SCAN+rVV10", "program": "dft", "energy_above_hull_meV_per_atom": 14, "magnetic_order": "none"}, "notes_on_the_results": {"notes": ["Among the atoms of O, Vzz lies along 3 different directions.", "By Löwdin's projections, O's p orbital along the axis of Vzz holds 1.53 electrons, and the two across it 1.77 each on average. These counts move charge from anions to cations, so they compare only between sites with like neighbours, and to about 0.03 electron. In our tests such counts followed large changes of a gradient, but not always those of about 10%."]}, "run_times": {"this_property": ["r²SCAN+rVV10 single point with electric field gradients (11 atoms, 336 k-points): 12 s on 4 vCPUs (Intel Xeon).", "r²SCAN+rVV10 single point (11 atoms, 336 k-points): 15 s on 4 vCPUs (Intel Xeon).", "Together these used 1.8 vCPU-minutes."]}}